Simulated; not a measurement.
{"material": "Pnma TiB(001) on Pnma NiSi(111)", "family": "joints between two conductors", "design": {"substrate": "NiSi", "film": "TiB", "fit": 1}, "method": "One abrupt interface between two stoichiometric slabs in vacuum, at 0 K, with the film strained to the substrate. Indices are on the axes of each space group's standard setting. Each crystal was relaxed beforehand in r²SCAN+rVV10 in VASP. The learned potential PET-MAD ranked its faces and endings, and with D3 chose the arrangement, and but for magnetic metals and some other magnets set the film's thinning and inner displacements and each slab's far face, which DFT holds as they are. r²SCAN+rVV10 in our DFT code (PAW, 480 eV, dipole correction) relaxed up to 6 Å on each side of the interface, and the same atoms of each slab alone, for up to three pairs of endings. The values are those of the pair with the highest work of separation less the cost of its two cuts, which is the potential's less what the bare slabs gain in DFT. That pair's bare substrate is then looked up in a table, made once beforehand, of the slabs that this library's calculations relaxed for the same cut of that face. The lowest in the same cell and on the same k-mesh is taken, unless one on another mesh, or in a smaller cell that tiles this one, is clearly lower. Any with more paired anions is passed over. The table's slab is run as it stands, in this cell and on this k-mesh, and here it's 0.07 J/m² lower than the search's own. So the work of separation, the substrate's bare levels and the contact potential are that slab's. The bare film is the search's own, and may not be its lowest.", "check_against_measurements": {"summary": "The works were compared with published values for 30 pairs. The 6 pairs of solid elements, whose values rest on estimated surface energies, were 0.27 J/m² off (root mean square), but the 24 of a metal on a carbide, nitride or boride, mostly measured as liquid drops and then raised by 28% (the median by which the solid metals' calculated surface energies exceed their liquids' measured surface tensions), were 1.3 J/m² too high on average, and their differences hardly beat predicting none (1.15 against 1.26 J/m²). The work functions of 41 faces, nearly all of elements, were 0.31 eV off, and 0.11 eV too low on average. Works between other compounds, and the distance, are unchecked. About a fifth of the library was added after this comparison: most of its magnets, ordered alloys and semimetals, every crystal of over 24 atoms, and those with Pr, Nd or a noble gas.", "properties": {"work of separation": {"bar": "missed, with an error in a change of 1.18 J/m², against a bar of 0.45 and 1.44 for predicting no change", "least_change_taken_as_resolved": "1.45 J/m²"}, "contact potential": {"bar": "missed, with an error in a change of 0.41 eV, against a bar of 0.30 and 0.82 for predicting no change", "least_change_taken_as_resolved": "0.45 eV"}}}, "warnings": ["Nothing tests how far the two crystals would react in time, or whether this interface could be grown. Other faces, endings or oxygen contents can give very different values."], "caution": "Some of these results are doubtful; see the notes after them.", "substrate": {"formula": "NiSi", "space_group": "Pnma", "lattice_lengths_A": [5.109, 3.329, 5.567], "face": "(111)", "cells_in_the_ending": 1, "outer_planes_before_relaxing": "Ni₂, NiSi at 1.1 Å, NiSi₂ at 1.4 Å, Si at 1.8 Å", "on_the_relaxed_bare_face": "each element's outermost atom lies at a depth of 0.0 Å for Ni and 0.6 Å for Si", "bare_work_function_eV": 4.77}, "film": {"formula": "TiB", "space_group": "Pnma", "lattice_lengths_A": [6.101, 3.047, 4.554], "face": "(001)", "cells_in_the_ending": 1, "outer_planes_before_relaxing": "TiB, TiB at 1.3 Å, TiB at 2.3 Å", "on_the_relaxed_bare_face": "each element's outermost atom lies at a depth of 0.0 Å for Ti and 0.2 Å for B", "note": "The lattice lengths are the unstrained crystal's, and the bare levels the strained film's.", "bare_work_function_eV": 3.63}, "fit": "4 cells of TiB(001) on 2 of NiSi(111), with [010] along [1-10], in 75.9 Å² and 176 atoms; the film is strained by +3.7% and −1.5% in the plane and −0.4% along its normal", "values": {"work_of_separation_J_per_m2": 4.24, "shortest_distance_across_A": 1.86, "contact_potential_eV": -1.13}, "standard_errors": {"work_of_separation_J_per_m2": 0.12, "shortest_distance_across_A": 0.07}, "definitions": {"work_of_separation_J_per_m2": "The energy to part the interface into two relaxed slabs, with the film still strained.", "shortest_distance_across_A": "The shortest distance between an atom of the substrate and one of the film.", "contact_potential_eV": "The film's work function less the substrate's, on the bare faces that join.", "standard_errors": "Rough allowances for tied endings or joined cells, a field in a slab, charge in r²SCAN's bands or a semimetal's gap on the k-mesh. They aren't statistical, and leave out the method's own error."}, "search": ["the learned potential PET-MAD, with D3's dispersion, relaxed 126 placings of 9 pairs of endings, and has a work of separation of 4.67 J/m² for this one, against its own bare slabs", "NiSi ends, before relaxing and in one cell of its face, in Ni₂, NiSi at 1.1 Å, NiSi₂ at 1.4 Å, Si at 1.8 Å", "TiB ends, before relaxing and in one cell of its face, in TiB, TiB at 1.3 Å, TiB at 2.3 Å"], "other_endings": ["with NiSi ending in Ni, NiSi at 0.8 Å, NiSi₂ at 1.2 Å, Si at 1.5 Å (the cut goes through a plane of Ni₂, and leaves it partly filled, with Ni), the search's own cells rank 0.19 J/m² behind in the same DFT, and that pair was taken no further", "with NiSi ending in Ni, NiSi at 0.8 Å, NiSi₂ at 1.2 Å, Si at 1.5 Å (the cut goes through a plane of Ni₂, and leaves it partly filled, with Ni) and TiB ending in TiB, TiB at 1.1 Å, TiB at 2.3 Å, the search's own cells rank 0.21 J/m² behind in the same DFT, and that pair was taken no further", "another pair of endings ties with the first, in this ranking or in the potential's alone, so its values could have come first"], "bonding": "shortest distance across 1.86 Å (B–Ni, the film's atom first); contacts within 1.17 times their covalent radii and 0.7 Å of both atoms' shortest: B–Ni 10.5 per nm² at 1.86–2.35 Å, B–Si 2.6 per nm² at 2.05–2.10 Å, Ti–Ni 18.4 per nm² at 2.43–3.09 Å, Ti–Si 9.2 per nm² at 2.52–3.12 Å", "structure": {"cell_A": [[6.098, 0.0, 0.0], [2.464, 12.453, 0.0], [0.0, 0.0, 38.4]], "symbols": "Si Ni Si Si Ni Si Ni Ni Si Ni Si Si Ni Si Ni Ni Si Ni Si Si Ni Si Ni Ni Si Ni Si Si Ni Si Ni Ni Si Ni Si Si Ni Si Ni Ni Si Ni Si Si Ni Si Ni Ni Si Ni Si Si Ni Si Ni Ni Si Ni Si Si Ni Si Ni Ni Si Ni Si Si Ni Si Ni Ni Si Ni Si Si Ni Si Ni Ni B Ti Ti B B Ti Ti B B Ti Ti B B Ti Ti B B Ti Ti B B Ti Ti B B Ti Ti B B Ti Ti B B Ti Ti B B Ti Ti B B Ti Ti B B Ti Ti B B Ti Ti B B Ti Ti B B Ti Ti B B Ti Ti B B Ti Ti B B Ti Ti B B Ti Ti B B Ti Ti B B Ti Ti B B Ti Ti B B Ti Ti B B Ti Ti B", "substrate_atoms": 80, "positions_from_the_learned_potential_A": [[3.08, 2.71, 6.79], [4.71, 1.14, 6.98], [1.3, 5.72, 6.96], [0.78, 0.24, 6.97], [3.52, 4.87, 7.23], [5.37, 3.43, 7.36], [1.43, 3.71, 8.1], [2.39, 1.23, 8.42], [4.65, 1.58, 9.16], [0.24, 0.02, 9.33], [3.12, 4.47, 9.48], [6.78, 5.46, 9.51], [5.38, 3.72, 9.73], [0.98, 2.19, 9.88], [3.22, 2.49, 10.65], [4.19, 0.01, 10.88], [0.33, 0.31, 11.61], [6.32, 5.01, 11.82], [4.92, 3.25, 11.97], [2.48, 4.25, 12.02], [1.07, 2.49, 12.17], [2.78, 0.96, 12.38], [5.02, 1.27, 13.1], [4.2, 5.0, 13.39], [6.44, 5.32, 14.15], [2.06, 3.8, 14.32], [0.62, 2.05, 14.44], [4.27, 3.01, 14.57], [2.85, 1.27, 14.63], [2.86, 5.99, 14.92], [3.07, 12.43, 15.52], [5.98, 3.77, 15.89], [2.19, 4.11, 16.61], [3.75, 2.53, 16.9], [2.2, 0.87, 16.81], [5.88, 1.71, 16.79], [3.09, 6.28, 17.18], [4.58, 4.61, 17.6], [6.78, 5.16, 17.83], [1.23, 2.64, 18.22], [7.36, 8.93, 6.79], [2.9, 7.37, 6.98], [5.58, 11.94, 6.96], [5.06, 6.46, 6.97], [7.8, 11.09, 7.23], [3.55, 9.66, 7.36], [5.71, 9.94, 8.1], [6.67, 7.45, 8.42], [2.83, 7.8, 9.16], [4.52, 6.25, 9.33], [7.41, 10.7, 9.48], [4.96, 11.68, 9.51], [3.56, 9.94, 9.73], [5.26, 8.42, 9.88], [7.5, 8.72, 10.65], [2.37, 6.23, 10.88], [4.62, 6.54, 11.61], [4.51, 11.24, 11.82], [3.1, 9.47, 11.97], [6.76, 10.48, 12.02], [5.35, 8.71, 12.17], [7.06, 7.18, 12.38], [3.21, 7.48, 13.11], [2.34, 11.22, 13.35], [4.57, 11.54, 14.07], [6.27, 9.98, 14.23], [4.89, 8.21, 14.51], [2.44, 9.24, 14.47], [7.15, 7.49, 14.66], [6.97, 12.15, 14.8], [5.16, 6.3, 15.78], [4.12, 10.03, 15.76], [6.39, 10.26, 16.45], [2.19, 8.89, 16.75], [6.86, 7.23, 17.0], [4.39, 8.29, 17.17], [4.46, 0.01, 17.08], [2.55, 10.95, 17.68], [4.88, 11.22, 17.82], [6.56, 9.21, 18.47], [2.38, 4.76, 31.47], [3.95, 3.19, 31.61], [3.85, 6.19, 30.63], [2.22, 8.04, 30.38], [4.03, 2.15, 29.53], [2.42, 3.97, 29.36], [2.27, 7.09, 28.26], [3.88, 5.28, 28.13], [2.37, 4.93, 27.22], [3.98, 3.09, 27.13], [3.83, 6.22, 25.98], [2.22, 8.04, 25.88], [4.03, 2.18, 24.97], [2.42, 4.0, 24.88], [2.27, 7.12, 23.74], [3.88, 5.29, 23.62], [2.37, 4.94, 22.74], [3.99, 3.13, 22.59], [3.81, 6.19, 21.46], [2.21, 8.06, 21.4], [4.08, 2.11, 20.53], [2.45, 3.93, 20.08], [2.22, 7.26, 19.24], [3.81, 5.48, 19.29], [5.43, 4.76, 31.47], [0.9, 3.19, 31.61], [6.9, 6.19, 30.63], [5.27, 8.04, 30.38], [0.98, 2.15, 29.53], [5.47, 3.97, 29.36], [5.32, 7.09, 28.26], [6.93, 5.28, 28.13], [5.42, 4.93, 27.22], [0.93, 3.09, 27.13], [6.88, 6.22, 25.98], [5.27, 8.04, 25.88], [0.98, 2.18, 24.97], [5.47, 4.0, 24.88], [5.31, 7.12, 23.74], [6.93, 5.27, 23.64], [5.41, 4.93, 22.73], [0.95, 3.13, 22.58], [6.85, 6.28, 21.56], [5.24, 8.04, 21.39], [1.02, 2.15, 20.44], [5.47, 3.97, 20.11], [5.31, 7.06, 19.21], [6.96, 5.51, 19.65], [5.14, 10.99, 31.47], [6.7, 9.42, 31.61], [6.61, 12.41, 30.63], [2.51, 1.82, 30.38], [6.78, 8.37, 29.53], [5.18, 10.2, 29.36], [2.57, 0.86, 28.26], [6.64, 11.51, 28.13], [5.12, 11.15, 27.22], [6.74, 9.32, 27.13], [6.59, 12.45, 25.98], [2.52, 1.81, 25.88], [6.79, 8.4, 24.97], [5.18, 10.23, 24.88], [2.57, 0.9, 23.71], [6.64, 11.53, 23.62], [5.13, 11.16, 22.72], [6.73, 9.36, 22.63], [6.61, 12.39, 21.43], [2.55, 1.82, 21.35], [6.73, 8.42, 20.53], [5.14, 10.2, 20.32], [2.66, 0.84, 19.27], [6.61, 11.43, 18.97], [8.19, 10.99, 31.47], [3.65, 9.42, 31.61], [3.56, 12.41, 30.63], [5.56, 1.82, 30.38], [3.74, 8.37, 29.53], [2.13, 10.2, 29.36], [5.61, 0.86, 28.26], [3.59, 11.51, 28.13], [8.17, 11.15, 27.22], [3.69, 9.32, 27.13], [3.54, 12.45, 25.98], [5.56, 1.81, 25.88], [3.74, 8.4, 24.97], [2.13, 10.23, 24.88], [5.62, 0.9, 23.71], [3.59, 11.53, 23.63], [8.18, 11.16, 22.72], [3.67, 9.35, 22.66], [3.55, 12.44, 21.47], [5.6, 1.83, 21.34], [3.71, 8.38, 20.6], [2.11, 10.19, 20.3], [5.64, 0.83, 19.24], [3.59, 11.58, 19.36]], "relaxed_positions_A": [[3.08, 2.71, 6.79], [4.71, 1.14, 6.98], [1.3, 5.72, 6.96], [0.78, 0.24, 6.97], [3.52, 4.87, 7.23], [5.37, 3.43, 7.36], [1.43, 3.71, 8.1], [2.39, 1.23, 8.42], [4.65, 1.58, 9.16], [0.24, 0.02, 9.33], [3.12, 4.47, 9.48], [6.78, 5.46, 9.51], [5.38, 3.72, 9.73], [0.98, 2.19, 9.88], [3.22, 2.49, 10.65], [4.19, 0.01, 10.88], [0.33, 0.31, 11.61], [6.32, 5.01, 11.82], [4.92, 3.25, 11.97], [2.48, 4.25, 12.02], [1.07, 2.49, 12.17], [2.78, 0.96, 12.38], [5.03, 1.28, 13.1], [4.2, 5.01, 13.39], [6.44, 5.33, 14.16], [2.06, 3.81, 14.33], [0.62, 2.05, 14.46], [4.27, 3.04, 14.6], [2.86, 1.28, 14.62], [2.87, 6.01, 14.94], [3.08, 12.43, 15.54], [6.0, 3.78, 15.91], [2.2, 4.11, 16.63], [3.78, 2.54, 16.96], [2.25, 0.86, 16.81], [5.92, 1.72, 16.84], [3.08, 6.28, 17.2], [4.61, 4.64, 17.6], [6.8, 5.16, 17.87], [1.29, 2.63, 18.24], [7.36, 8.93, 6.79], [2.9, 7.37, 6.98], [5.58, 11.94, 6.96], [5.06, 6.46, 6.97], [7.8, 11.09, 7.23], [3.55, 9.66, 7.36], [5.71, 9.94, 8.1], [6.67, 7.45, 8.42], [2.83, 7.8, 9.16], [4.52, 6.25, 9.33], [7.41, 10.7, 9.48], [4.96, 11.68, 9.51], [3.56, 9.94, 9.73], [5.26, 8.42, 9.88], [7.5, 8.72, 10.65], [2.37, 6.23, 10.88], [4.62, 6.54, 11.61], [4.51, 11.24, 11.82], [3.1, 9.47, 11.97], [6.76, 10.48, 12.02], [5.35, 8.71, 12.17], [7.06, 7.18, 12.38], [3.21, 7.48, 13.11], [2.35, 11.23, 13.35], [4.58, 11.55, 14.08], [6.27, 9.98, 14.24], [4.89, 8.2, 14.52], [2.46, 9.24, 14.48], [7.16, 7.49, 14.66], [6.98, 12.17, 14.81], [5.17, 6.29, 15.8], [4.13, 10.03, 15.79], [6.41, 10.29, 16.47], [2.19, 8.88, 16.74], [6.87, 7.23, 17.01], [4.38, 8.28, 17.2], [4.49, 0.01, 17.1], [2.55, 10.91, 17.73], [4.9, 11.23, 17.85], [6.57, 9.2, 18.48], [2.39, 4.76, 31.51], [3.96, 3.19, 31.65], [3.86, 6.18, 30.66], [2.23, 8.04, 30.42], [4.04, 2.14, 29.56], [2.43, 3.97, 29.4], [2.28, 7.08, 28.3], [3.89, 5.28, 28.17], [2.38, 4.92, 27.26], [3.99, 3.09, 27.16], [3.84, 6.22, 26.02], [2.23, 8.04, 25.92], [4.04, 2.17, 25.01], [2.43, 4.0, 24.92], [2.28, 7.11, 23.76], [3.89, 5.28, 23.66], [2.38, 4.93, 22.77], [4.0, 3.14, 22.61], [3.82, 6.18, 21.47], [2.21, 8.05, 21.44], [4.1, 2.11, 20.56], [2.47, 3.94, 20.14], [2.25, 7.28, 19.26], [3.81, 5.48, 19.29], [5.44, 4.76, 31.51], [0.91, 3.19, 31.65], [6.91, 6.18, 30.66], [5.28, 8.04, 30.42], [0.99, 2.14, 29.56], [5.48, 3.97, 29.4], [5.33, 7.08, 28.3], [6.94, 5.28, 28.17], [5.43, 4.92, 27.26], [0.94, 3.09, 27.16], [6.89, 6.22, 26.02], [5.28, 8.04, 25.92], [0.99, 2.17, 25.01], [5.48, 4.0, 24.92], [5.32, 7.11, 23.76], [6.94, 5.27, 23.68], [5.42, 4.93, 22.77], [0.96, 3.14, 22.6], [6.86, 6.27, 21.59], [5.25, 8.02, 21.43], [1.04, 2.15, 20.45], [5.49, 3.94, 20.12], [5.31, 7.05, 19.25], [6.98, 5.5, 19.69], [5.15, 10.99, 31.51], [6.71, 9.41, 31.65], [6.62, 12.41, 30.66], [2.52, 1.81, 30.42], [6.8, 8.37, 29.56], [5.19, 10.2, 29.4], [2.58, 0.86, 28.3], [6.65, 11.5, 28.17], [5.14, 11.15, 27.26], [6.75, 9.31, 27.16], [6.6, 12.44, 26.02], [2.53, 1.81, 25.92], [6.8, 8.4, 25.01], [5.19, 10.22, 24.92], [2.58, 0.9, 23.73], [6.65, 11.52, 23.66], [5.14, 11.15, 22.75], [6.73, 9.35, 22.66], [6.63, 12.39, 21.47], [2.56, 1.81, 21.39], [6.75, 8.41, 20.55], [5.14, 10.17, 20.34], [2.67, 0.86, 19.29], [6.63, 11.41, 19.0], [8.2, 10.99, 31.51], [3.67, 9.41, 31.65], [3.57, 12.41, 30.66], [5.57, 1.81, 30.42], [3.75, 8.37, 29.56], [2.14, 10.2, 29.4], [5.62, 0.86, 28.3], [3.6, 11.5, 28.17], [8.18, 11.15, 27.26], [3.7, 9.31, 27.16], [3.55, 12.44, 26.02], [5.57, 1.81, 25.92], [3.75, 8.4, 25.01], [2.14, 10.22, 24.92], [5.64, 0.9, 23.73], [3.61, 11.52, 23.66], [8.19, 11.15, 22.75], [3.68, 9.35, 22.69], [3.56, 12.44, 21.5], [5.62, 1.81, 21.37], [3.73, 8.37, 20.62], [2.13, 10.18, 20.34], [5.65, 0.82, 19.26], [3.62, 11.58, 19.41]], "largest_force_eV_per_A": 0.014}, "notes_on_the_results": {"warnings": ["Alone, the slab of NiSi has rearranged, moving an atom of Ni by 2.4 Å. Its bare levels are that slab's, and the work is measured against it.", "The method joins the film to the table's slab again only where under 0.5 J/m² of work is left, so this joined cell is the search's own, and may not be the lowest. A lower one would have a higher work, and could have another line-up and dipole.", "The comparison with measurements had each search's own bare slabs and joined cell, so it doesn't test a work that is found this way."]}, "run_times": ["structure search with the learned potential PET-MAD and D3 (176 atoms): 485 s on 16 vCPUs (Intel Xeon).", "r²SCAN+rVV10 relaxation of a slab in our DFT code, 7 runs (80 to 176 atoms): 110 to 716 s each on 16 vCPUs (AMD EPYC).", "r²SCAN+rVV10 single point of a slab in our DFT code, 3 runs (176 atoms): 222 to 336 s each on 60 vCPUs (Intel Xeon).", "r²SCAN+rVV10 single point of a slab in our DFT code, 4 runs (80 to 96 atoms): 117 to 158 s each on 16 vCPUs (AMD EPYC).", "r²SCAN+rVV10 single point of the table's slab in our DFT code (80 atoms): 118 s on 16 vCPUs (AMD EPYC)."]}